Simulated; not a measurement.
{"formula": "Re6P13", "space_group": "R-3", "property": "Bader charges", "method": {"name": "r²SCAN, with Bader's analysis of the density", "program": "our DFT code", "known_error": "In our tests on over 100 crystals, our DFT code's and VASP's mean charges of an element differed by 0.01 e in the median, and by about 0.3 e at most, in perchlorates, where our DFT code's match a calculation with all the electrons."}, "notes": ["Sites are numbered by element in the order of the structure's list, and are given only where an element's atoms differ by 0.05 e or more.", "A Bader charge is not an oxidation state: in a salt it's usually smaller, and in an alloy it also counts how the atoms share the space.", "Our own script averages the atoms' charges, and gives any maximum of the density on a bond between two like atoms of a non-metal or metalloid to those atoms.", "Electrons between the atoms, as in an electride, count as an atom's unless the density has a maximum there.", "The values leave out spin–orbit coupling."], "structure": {"cell": {"a": 15.699, "c": 8.357}, "sites": [["Re", "18f", 0.023, 0.4669, 0.1458], ["Re", "18f", 0.0415, 0.1869, 0.1892], ["P", "6c", 0, 0, 0.1311], ["P", "18f", 0.0111, 0.8125, 0.0865], ["P", "18f", 0.0144, 0.6135, 0.1052], ["P", "18f", 0.0509, 0.142, 0.4454], ["P", "18f", 0.0716, 0.5315, 0.4286]], "relaxed_in": "r²SCAN", "starting_structure": "a calculated one from the Materials Project"}, "values": {"mean_charges_e": {"Re": 0.58, "P": -0.27}, "charges_of_unlike_sites_e": {"P1": -0.31, "P2": -0.29, "P3": -0.41, "P4": -0.16, "P5": -0.2}, "mean_basin_volumes_Å3": {"Re": 14.7, "P": 16.1}}, "ground_state": {"method": "r²SCAN", "program": "our DFT code", "energy_above_hull_meV_per_atom": 3, "magnetic_order": "none"}, "notes_on_the_results": {"notes": ["The remaining notes are on the crystal's structure and ground state.", "The ground state's Fermi level lies about 0.3 eV below a gap of about 0.7 eV, with 4 holes between them for every 38 atoms."]}, "run_times": {"this_property": ["Our DFT code, r²SCAN single point with Bader charges (38 atoms, 175 k-points): 49 s on 16 vCPUs (AMD EPYC)."]}}